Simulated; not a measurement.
{"formula": "La3ZnSi", "space_group": "P-1", "property": "relaxed structure and formation energy", "method": {"name": "r²SCAN", "program": "dft", "known_error": "On alloys and other crystals with few anions or none in our tests, it missed measured formation enthalpies by 0.05 eV per atom and volumes by 1.5% on average. Its competing phases and elements may have used any of our builds. Put on one zero, their energies agreed within 0.13 meV per atom in nine of ten, but about one magnetic run in fifty ended in another state."}, "notes": ["The hull is built from a list of measured and predicted phases of these elements, in the same method. Most of those were relaxed by a learned potential and then loosely by DFT, which in a few left the potential's cell as it was.", "The states at the Fermi level are averaged over about 0.1 eV.", "A label such as La1 counts that element's sites, in the structure's order.", "The formation energy is relative to double hcp La, hcp Zn and diamond Si.", "Our list of phases has no other structure of this formula, so none was compared."], "caution": "Some of these results are doubtful; see the notes after them.", "values": {"formation_energy_eV_per_atom": -0.42, "energy_above_hull_meV_per_atom": 76, "cohesive_energy_eV_per_atom": 4.01, "band_gap_eV": 0.0, "states_at_fermi_level_per_eV_per_atom": 0.74, "unenhanced_sommerfeld_coefficient_mJ_per_K2_per_mol_of_atoms": 1.75, "density_g_per_cm3": 5.76, "volume_Å3_per_atom": 29.43, "magnetic_order": "ferromagnetic", "kind_of_order_is_decided_in_this_method": false, "net_moment_μB_per_formula_unit": 0.87, "dimensions_of_bonding": 3, "is_polar": false, "nearest_neighbours_Å": {"Zn–Zn": 2.63, "La–Zn": 3.03, "La–Si": 3.07}, "neighbours": {"La1": "4 Si (1 at 3.17, 2 at 3.20 and 1 at 3.30 Å), 8 La (1 at 3.20 and 7 at 3.74 to 4.23 Å) and 1 Zn at 3.42 Å", "La2": "3 Si (1 at 3.07, 1 at 3.13 and 1 at 3.15 Å), 3 Zn (1 at 3.18, 1 at 3.37 and 1 at 3.59 Å) and 5 La at 3.64 to 3.93 Å", "La3": "3 Zn (2 at 3.03 and 1 at 3.15 Å), 1 Si at 3.14 Å and 5 La at 3.32 to 4.00 Å", "Zn": "2 Zn at 2.63 and 2.87 Å and 7 La at 3.03 to 3.59 Å", "Si": "8 La at 3.07 to 3.30 Å"}, "shortest_distances_of_other_pairs_Å": {"Si–Si": 3.65}, "lowest_mixture_of_other_formulas": [{"formula": "La5Si3", "space_group": "I4/mcm", "share_of_atoms": 0.533, "formation_energy_eV_per_atom": -0.676, "structure_is_from": "the Materials Project"}, {"formula": "LaZn", "space_group": "Pm-3m", "share_of_atoms": 0.267, "formation_energy_eV_per_atom": -0.329, "structure_is_from": "the Materials Project"}, {"formula": "La2Zn", "space_group": "I4/mmm", "share_of_atoms": 0.2, "formation_energy_eV_per_atom": -0.242, "structure_is_by_analogy": true}], "energy_above_that_mixture_meV_per_atom": 76}, "structure": {"cell": {"a": 4.233, "b": 7.878, "c": 9.065, "alpha": 86.43, "beta": 87.71, "gamma": 77.39}, "sites": [["La", "2i", 0.0329, 0.4123, 0.1644], ["La", "2i", 0.23, 0.021, 0.8258], ["La", "2i", 0.3418, 0.6928, 0.4182], ["Zn", "2i", 0.2409, 0.0839, 0.4304], ["Si", "2i", 0.3946, 0.7169, 0.0716]], "relaxed_in": "r²SCAN", "before_relaxation": {"source": "a calculated one from the Alexandria database", "space_group": "P-1", "cell": {"a": 4.259, "b": 7.506, "c": 9.316, "alpha": 89.63, "beta": 89.39, "gamma": 74.27}, "sites": [["La", "2i", 0.0431, 0.4049, 0.1648], ["La", "2i", 0.2427, 0.0121, 0.8245], ["La", "2i", 0.4025, 0.6757, 0.3931], ["Zn", "2i", 0.207, 0.0985, 0.4356], ["Si", "2i", 0.3947, 0.7103, 0.0692]]}}, "notes_on_the_results": {"notes": ["DFT reaches this structure both by itself and after a learned potential has taken the relaxation's first steps. No distortion of lower symmetry was looked for, except any that an order of spins or orbitals brings, so the crystal may be unstable against one.", "The magnetic order is undecided, since a rougher run with opposed spins, which are slight within the atomic spheres, ended near or below parallel spins and wasn't followed up. DFT often gives a metal weak moments that the real one lacks, so this one's may not be real."]}, "run_times": {"relaxation_and_ground_state": ["The learned potential PET-MAD, first guess at the structure, which DFT may not use (10 atoms): 12 s on 4 vCPUs (Intel Xeon).", "r²SCAN single point, 2 runs (10 atoms, spin-polarised): 50 s (36 k-points) and 65 s (40 k-points) on 4 vCPUs (Intel Xeon).", "r²SCAN single point, 11 runs: from 12 s (10 atoms, 360 k-points) to 74 s (10 atoms, 112 k-points, spin-polarised, light settings) on 16 vCPUs, summing to 7.8 min.", "r²SCAN relaxation, 4 runs (10 atoms): from 34 s (60 k-points, spin-polarised, 2 steps) to 88 s (56 k-points, spin-polarised, 8 steps) on 16 vCPUs, summing to 3.9 min.", "r²SCAN single point with band energies (10 atoms, 320 k-points, bands at 413 k-points, spin-polarised): 2.5 min on 16 vCPUs (AMD EPYC).", "Together these used 3.9 vCPU-hours."]}}